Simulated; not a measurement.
{"formula": "VW4Se10", "space_group": "R3m", "property": "phonon spectrum", "method": {"name": "harmonic phonons by finite displacements in r²SCAN+rVV10", "program": "The DFT code for the forces and phonopy 4.13 for the interpolation, with our own scripts for the force constants and sums", "known_error": "In our tests on crystals that r²SCAN makes magnetic metals, the highest optical frequency at Γ, without any longitudinal shift, was typically 4% from the measured one and at worst 19% (12 crystals), but it gave a stable ferromagnet (hcp Co) a large imaginary mode in two programs."}, "notes": ["The force constants are from frozen waves at 4 distinct wavevectors, on a superlattice that is at least 6 Å across. The softest waves were calculated again with more k-points.", "The electrons are smeared by 0.15 eV, which weakens any anomaly that comes from the Fermi surface.", "The sums over the modes are given whether or not the crystal survives to each temperature, and leave out anharmonicity, thermal expansion, the electrons' part and the spins' part.", "The k-points can move a metal's low modes far: in our tests a denser mesh raised one by half in one metal, and made a large imaginary one real in another.", "The spectrum is that of this magnetic state, and weak moments that the real metal lacks could hide an instability.", "An instability that the Fermi surface causes between the calculated wavevectors could be missed, as could a weak one to a uniform strain.", "The Debye temperature is that of a Debye spectrum with the same mean frequency, and can lie far from the usual one, which rests on the sound waves.", "The dispersion's lines are in the reciprocal axes of the conventional cell, and run from Γ up to the wave that doubles the primitive cell. A point with * is interpolated, which is least sure for the lowest branches, and can make a real mode imaginary. On a superlattice under 10 Å across, a low mode with * can be off by half or more, as one was in our test of HfVGe.", "Wavevectors q are in the reciprocal axes of the conventional cell.", "The values leave out spin–orbit coupling.", "The remaining notes are on the crystal's structure and ground state.", "r²SCAN+rVV10 can give a metal moments that are too large, or that the real one lacks, and can choose the wrong order."], "caution": "Some of these results are doubtful; see the notes after them.", "values": {"has_imaginary_modes": null, "highest_frequency_cm-1": 362, "optical_frequencies_at_gamma_cm-1": [12, 12, 13, 13, 19, 19, 21, 21, 21, 22, 34, 38, 130, 130, 174, 174, 175, 175, 175, 175, 176, 176, 229, 248, 248, 248, 248, 248, 248, 248, 248, 251, 252, 253, 254, 281, 281, 307, 307, 308, 309, 362], "frequencies_at_zone_boundary_cm-1": {"q = (0, 0, 3/2)": [6, 6, 7, 7, 11, 12, 16, 16, 18, 18, 22, 22, 29, 31, 39, 130, 130, 174, 174, 175, 175, 175, 175, 176, 176, 229, 248, 248, 248, 248, 248, 248, 248, 248, 251, 252, 253, 254, 281, 281, 307, 307, 308, 309, 362], "q = (1/2, 0, 1/2)": [98, 99, 100, 101, 112, 119, 122, 123, 125, 125, 130, 130, 130, 131, 150, 172, 183, 193, 193, 194, 194, 199, 212, 213, 214, 214, 231, 231, 232, 232, 240, 240, 241, 241, 258, 258, 258, 258, 264, 265, 265, 266, 274, 286, 331], "q = (0, 1/2, 1)": [98, 99, 100, 101, 112, 119, 122, 124, 124, 125, 130, 130, 131, 131, 150, 172, 183, 193, 193, 194, 194, 199, 212, 213, 214, 214, 231, 231, 232, 232, 240, 240, 241, 241, 258, 258, 258, 258, 264, 265, 265, 266, 274, 286, 331]}, "dispersion_cm-1": {"(ζ, 0, 0)": {"ζ = 0": [0, 0, 0, 12, 12, 13, 13, 19, 19, 21, 21, 21, 22, 34, 38, 130, 130, 174, 174, 175, 175, 175, 175, 176, 176, 229, 248, 248, 248, 248, 248, 248, 248, 248, 251, 252, 253, 254, 281, 281, 307, 307, 308, 309, 362], "ζ = 3/4*": [68, 68, 69, 70, 71, 74, 76, 77, 77, 80, 100, 100, 101, 101, 129, 140, 165, 184, 184, 185, 185, 201, 202, 202, 203, 207, 226, 227, 228, 228, 244, 245, 245, 245, 266, 267, 268, 269, 283, 283, 283, 284, 284, 310, 322], "ζ = 3/2": [98, 99, 100, 101, 112, 119, 122, 123, 125, 125, 130, 130, 130, 131, 150, 172, 183, 193, 193, 194, 194, 199, 212, 213, 214, 214, 231, 231, 232, 232, 240, 240, 241, 241, 258, 258, 258, 258, 264, 265, 265, 266, 274, 286, 331]}, "(ζ, ζ, 0)": {"ζ = 0": [0, 0, 0, 12, 12, 13, 13, 19, 19, 21, 21, 21, 22, 34, 38, 130, 130, 174, 174, 175, 175, 175, 175, 176, 176, 229, 248, 248, 248, 248, 248, 248, 248, 248, 251, 252, 253, 254, 281, 281, 307, 307, 308, 309, 362], "ζ = 1/3*": [125, 126, 126, 126, 127, 128, 128, 128, 128, 138, 138, 138, 138, 159, 163, 171, 176, 181, 204, 204, 204, 205, 210, 211, 211, 211, 213, 214, 214, 214, 244, 244, 244, 244, 252, 252, 252, 252, 259, 266, 266, 267, 267, 304, 322], "ζ = 1/2": [98, 99, 100, 101, 112, 119, 122, 123, 125, 125, 130, 130, 130, 131, 150, 172, 183, 193, 193, 194, 194, 199, 212, 213, 214, 214, 231, 231, 232, 232, 240, 240, 241, 241, 258, 258, 258, 258, 264, 265, 265, 266, 274, 286, 331]}, "(0, 0, ζ)": {"ζ = 0": [0, 0, 0, 12, 12, 13, 13, 19, 19, 21, 21, 21, 22, 34, 38, 130, 130, 174, 174, 175, 175, 175, 175, 176, 176, 229, 248, 248, 248, 248, 248, 248, 248, 248, 251, 252, 253, 254, 281, 281, 307, 307, 308, 309, 362], "ζ = 3/4*": [3, 3, 6, 9, 9, 15, 15, 17, 19, 19, 22, 22, 26, 33, 38, 130, 130, 174, 174, 175, 175, 175, 175, 176, 176, 229, 248, 248, 248, 248, 248, 248, 248, 248, 251, 252, 253, 254, 281, 281, 307, 307, 308, 309, 362], "ζ = 3/2": [6, 6, 7, 7, 11, 12, 16, 16, 18, 18, 22, 22, 29, 31, 39, 130, 130, 174, 174, 175, 175, 175, 175, 176, 176, 229, 248, 248, 248, 248, 248, 248, 248, 248, 251, 252, 253, 254, 281, 281, 307, 307, 308, 309, 362]}}, "density_of_states": {"bin_width_cm-1": 20, "percent_of_modes": [0, 1, 2, 4, 6, 9, 10, 2, 4, 10, 11, 8, 13, 13, 5, 2, 2, 0, 0]}, "mean_frequency_cm-1": 191, "mean_frequency_by_element_cm-1": {"V": 259, "W": 165, "Se": 194}, "debye_temperature_of_the_mean_frequency_K": 366, "widest_gap_cm-1": 0, "zero_point_energy_meV_per_atom": 35.4, "vibrational_free_energy_meV_per_atom": {"50 K": 35, "100 K": 32, "200 K": 16, "298 K": -11, "600 K": -135, "1000 K": -359}, "vibrational_entropy_J_per_K_mol_atoms": {"50 K": 2.6, "100 K": 9.2, "200 K": 21.6, "298 K": 30.5, "600 K": 47.2, "1000 K": 59.8}, "isochoric_heat_capacity_J_per_K_mol_atoms": {"50 K": 5.5, "100 K": 14.0, "200 K": 21.1, "298 K": 23.1, "600 K": 24.5, "1000 K": 24.8}, "isochoric_specific_heat_at_298_K_J_per_g_K": 0.219, "mean_on_site_force_constant_N_per_m": {"V": 222, "W": 367, "Se": 193}, "rms_displacement_along_one_axis_at_298_K_Å": null, "rms_displacement_along_one_axis_at_0_K_Å": null, "rms_displacement_by_axis_at_298_K_Å": null}, "structure": {"cell": {"a": 3.308, "c": 98.1}, "sites": [["V", "3a", 0, 0, 0], ["W", "3a", 0, 0, 0.2], ["W", "3a", 0, 0, 0.3994], ["W", "3a", 0, 0, 0.6002], ["W", "3a", 0, 0, 0.7997], ["Se", "3a", 0, 0, 0.1161], ["Se", "3a", 0, 0, 0.1499], ["Se", "3a", 0, 0, 0.3171], ["Se", "3a", 0, 0, 0.3495], ["Se", "3a", 0, 0, 0.5163], ["Se", "3a", 0, 0, 0.5502], ["Se", "3a", 0, 0, 0.7157], ["Se", "3a", 0, 0, 0.7496], ["Se", "3a", 0, 0, 0.9166], ["Se", "3a", 0, 0, 0.9505]], "relaxed_in": "r²SCAN+rVV10", "starting_structure": "a calculated one, made by putting other elements into a structure from the Materials Project or the Crystallography Open Database and relaxing it with the learned potential PET-OMat"}, "ground_state": {"method": "r²SCAN+rVV10", "program": "dft", "energy_above_hull_meV_per_atom": 3, "magnetic_order": "ferromagnetic", "kind_of_order_is_decided_in_this_method": false}, "notes_on_the_results": {"notes": ["The mode of 6 cm⁻¹ at q = (0, 0, 3/2) is within the calculation's noise of zero, and so might be imaginary.", "The zone's boundary is listed only where a wave doubles the cell. The softest mode there has 54% of its kinetic energy on W and 46% on Se, and moves the atoms mostly perpendicular to c.", "The spectrum has no gap wider than 6 cm⁻¹.", "A mode at Γ or on the zone's boundary is too soft, beside the calculation's noise, to be sure of its frequency or that it's real, so the displacements are unsettled and may be far off, and the sums at 50 to 200 K are less sure than the rest.", "It's calculated as a metal, without LO–TO splitting, so if the real crystal has a gap, the top of each band of modes may be too low.", "The forces are those of its calculated ferromagnetic order at 0 K.", "The remaining notes are on the crystal's structure and ground state.", "The crystal's relaxation moved far from the starting structure.", "The magnetic order is undecided, since the lowest states are too close to rank with confidence.", "The V ions lie on a symmetry axis and, by a rough count from the net moment, may have their d level partly filled, and no run started from a Jahn–Teller distortion that alternates from ion to ion. So r²SCAN+rVV10 could have missed a gap that needs such a distortion, or an order of the orbitals or charges.", "The ground state's bands, in r²SCAN+rVV10, touch or overlap only slightly, and that functional can close a real gap."]}, "run_times": {"this_property": ["r²SCAN+rVV10 single point, 120 runs (spin-polarised): from 39 s (15 atoms, 392 k-points) to 9.6 min (30 atoms, 400 k-points) on 16 vCPUs (AMD EPYC), summing to 9.4 h.", "r²SCAN+rVV10 single point, 2 runs (30 atoms, 400 k-points, spin-polarised): 4.5 to 4.6 min each on 32 vCPUs (AMD EPYC).", "phonopy, phonon spectrum and thermal properties from given force constants (15 atoms): 2 s on 4 vCPUs (AMD EPYC).", "phonopy, phonon density of states from given force constants (15 atoms): 2 s on 4 vCPUs (AMD EPYC).", "phonopy, phonon dispersion from given force constants (15 atoms): 2 s on 4 vCPUs (AMD EPYC).", "Together these used 155 vCPU-hours."]}}